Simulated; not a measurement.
{"series": "CHNH2*, on the clean faces of conductors", "what_changes": "the face", "about": "These values are gathered from the members' own records, and the series may have further members that aren't given here. A pair of members is compared in the methods that have both. The methods disagree on it if two put it in opposite orders, each by more than any stated margin, and it's otherwise too close to tell if one is within that margin. Signs are counted likewise. A percentage is null where the mean size is within the margin. Agreement between methods doesn't show that they're right.", "quantities": [{"quantity": "the energy of CH4(g) + NH3(g) → CHNH2* + 2 H2(g), in eV", "methods_and_checks": ["Plane-wave PAW DFT. rev-vdW-DF2 made the structures and vibrations, from starts that learned potentials proposed, and r²SCAN+rVV10, optB88-vdW and RPBE are single points on those structures. optB88-vdW is close kin to rev-vdW-DF2, so their agreement shows little, and RPBE has no dispersion, so it binds large fragments too weakly. A star marks what is adsorbed. Each fragment is alone in its cell on a clean face, where a film that grows is crowded and rough. Energies are electronic, with no zero-point energy unless they say so. Against 9 binding energies of H, O and small molecules on Ru, Rh and Ir, derived from measurements, the mean absolute error was 0.33 eV (29% of the mean size) in rev-vdW-DF2, 0.49 (43%) in r²SCAN+rVV10, 0.33 (29%) in optB88-vdW and 0.29 (25%) in RPBE. In rev-vdW-DF2, all of them were too strong. RPBE's error is mostly that of NH₃ and two alkanes, which it binds too weakly or not at all. In rev-vdW-DF2, 7 differences between them of over 0.2 eV (0.61 on average) were 25% off, and 100% had the right sign. So rev-vdW-DF2 missed our pass mark (0.2 eV and 25%, with differences under 50% off and 85% right in sign). Trends between faces are barely tested. No measured case had a halogen, a precursor or a large ligand, or was on Mo or a compound."], "members": [{"member": "Al₃Sc(111)", "rev-vdW-DF2": 0.67, "r²SCAN+rVV10": 0.75, "optB88-vdW": 0.63, "RPBE": 1.44}, {"member": "Al₃Ta(110)", "rev-vdW-DF2": 1.3, "r²SCAN+rVV10": 1.46, "optB88-vdW": 1.27, "RPBE": 2.08}, {"member": "Al₃Ti(110)", "rev-vdW-DF2": 1.38, "r²SCAN+rVV10": 1.54, "optB88-vdW": 1.33, "RPBE": 2.16}, {"member": "C49-TiSi₂(021)", "rev-vdW-DF2": 0.87, "r²SCAN+rVV10": 1.0, "optB88-vdW": 0.9, "RPBE": 1.74}, {"member": "C54-TiSi₂(111)", "rev-vdW-DF2": 1.2, "r²SCAN+rVV10": 1.37, "optB88-vdW": 1.21, "RPBE": 2.0}, {"member": "C54-TiSi₂(131)", "rev-vdW-DF2": 0.37, "r²SCAN+rVV10": 0.46, "optB88-vdW": 0.37, "RPBE": 1.25}, {"member": "Co(0001)", "rev-vdW-DF2": 1.08, "r²SCAN+rVV10": 1.3, "optB88-vdW": 1.17, "RPBE": 2.11}, {"member": "CoAl(110)", "note": "In DFT 1 of its 5 starts didn't stay whole, and the lowest of those became CNH2* + H*, so this minimum may be a high and short-lived one, whose energy is no guide to how strongly the face binds it.", "rev-vdW-DF2": 0.87, "r²SCAN+rVV10": 0.84, "optB88-vdW": 0.96, "RPBE": 1.71}, {"member": "CoSi(100)", "rev-vdW-DF2": 0.71, "r²SCAN+rVV10": 0.71, "optB88-vdW": 0.75, "RPBE": 1.5}, {"member": "CoSi₂(110)", "rev-vdW-DF2": 0.77, "r²SCAN+rVV10": 0.78, "optB88-vdW": 0.78, "RPBE": 1.54}, {"member": "CoSi₂(111)", "rev-vdW-DF2": 1.21, "r²SCAN+rVV10": 1.26, "optB88-vdW": 1.25, "RPBE": 1.97}, {"member": "CsCl-type RuSi(110)", "rev-vdW-DF2": 1.19, "r²SCAN+rVV10": 1.36, "optB88-vdW": 1.2, "RPBE": 1.87}, {"member": "Cu(111)", "rev-vdW-DF2": 2.03, "r²SCAN+rVV10": 2.11, "optB88-vdW": 2.02, "RPBE": 2.74}, {"member": "D0₂₃-ZrAl₃(110)", "rev-vdW-DF2": 1.22, "r²SCAN+rVV10": 1.36, "optB88-vdW": 1.18, "RPBE": 1.95}, {"member": "HfN(100)", "rev-vdW-DF2": 1.56, "r²SCAN+rVV10": 1.48, "optB88-vdW": 1.42, "RPBE": 2.33}, {"member": "HfSi(210)", "rev-vdW-DF2": 0.51, "r²SCAN+rVV10": 0.62, "optB88-vdW": 0.52, "RPBE": 1.4}, {"member": "Ir(111)", "rev-vdW-DF2": 0.21, "r²SCAN+rVV10": 0.19, "optB88-vdW": 0.29, "RPBE": 1.15}, {"member": "IrAl(110)", "rev-vdW-DF2": 0.68, "r²SCAN+rVV10": 0.72, "optB88-vdW": 0.71, "RPBE": 1.31}, {"member": "IrSi(011)", "rev-vdW-DF2": 0.85, "r²SCAN+rVV10": 0.81, "optB88-vdW": 0.94, "RPBE": 1.66}, {"member": "MnP-type RhSi(011)", "rev-vdW-DF2": 1.14, "r²SCAN+rVV10": 1.26, "optB88-vdW": 1.12, "RPBE": 1.8}, {"member": "Mo(110)", "rev-vdW-DF2": 0.26, "r²SCAN+rVV10": 0.32, "optB88-vdW": 0.32, "RPBE": 1.14}, {"member": "Mo(111)", "rev-vdW-DF2": 0.61, "r²SCAN+rVV10": 0.71, "optB88-vdW": 0.63, "RPBE": 1.42}, {"member": "Mo(321)", "rev-vdW-DF2": 0.36, "r²SCAN+rVV10": 0.43, "optB88-vdW": 0.37, "RPBE": 1.07}, {"member": "Mo₃Si(110)", "rev-vdW-DF2": 0.81, "r²SCAN+rVV10": 0.98, "optB88-vdW": 0.82, "RPBE": 1.64}, {"member": "Mo₅Si₃(110)", "rev-vdW-DF2": 0.77, "r²SCAN+rVV10": 0.84, "optB88-vdW": 0.78, "RPBE": 1.54}, {"member": "NbSi₂(10-12)", "note": "It moves an atom of the slab by 1.05 Å, so it doesn't simply lie on the face as that was cut.", "rev-vdW-DF2": 0.79, "r²SCAN+rVV10": 0.92, "optB88-vdW": 0.76, "RPBE": 1.71}, {"member": "Ni(111)", "rev-vdW-DF2": 1.05, "r²SCAN+rVV10": 1.22, "optB88-vdW": 1.07, "RPBE": 1.98}, {"member": "NiAl(100)", "rev-vdW-DF2": 0.25, "r²SCAN+rVV10": 0.34, "optB88-vdW": 0.17, "RPBE": 0.97}, {"member": "NiAl(110)", "rev-vdW-DF2": 1.43, "r²SCAN+rVV10": 1.5, "optB88-vdW": 1.39, "RPBE": 2.26}, {"member": "NiSi(010)", "rev-vdW-DF2": 0.41, "r²SCAN+rVV10": 0.36, "optB88-vdW": 0.42, "RPBE": 1.23}, {"member": "NiSi(111)", "rev-vdW-DF2": 0.41, "r²SCAN+rVV10": 0.34, "optB88-vdW": 0.44, "RPBE": 1.21}, {"member": "NiSi₂(111)", "rev-vdW-DF2": 1.48, "r²SCAN+rVV10": 1.59, "optB88-vdW": 1.45, "RPBE": 2.09}, {"member": "Ni₂Al₃(10-11)", "rev-vdW-DF2": 0.5, "r²SCAN+rVV10": 0.66, "optB88-vdW": 0.42, "RPBE": 1.12}, {"member": "Pt(111)", "rev-vdW-DF2": 0.48, "r²SCAN+rVV10": 0.39, "optB88-vdW": 0.56, "RPBE": 1.46}, {"member": "PtSi(011)", "rev-vdW-DF2": 0.97, "r²SCAN+rVV10": 1.0, "optB88-vdW": 0.96, "RPBE": 1.57}, {"member": "Rh(111)", "rev-vdW-DF2": 0.53, "r²SCAN+rVV10": 0.56, "optB88-vdW": 0.58, "RPBE": 1.47}, {"member": "RhAl(110)", "rev-vdW-DF2": 1.17, "r²SCAN+rVV10": 1.29, "optB88-vdW": 1.19, "RPBE": 1.81}, {"member": "Ru(0001)", "rev-vdW-DF2": 0.44, "r²SCAN+rVV10": 0.52, "optB88-vdW": 0.5, "RPBE": 1.38}, {"member": "Ru(10-11)", "rev-vdW-DF2": 0.21, "r²SCAN+rVV10": 0.26, "optB88-vdW": 0.28, "RPBE": 1.12}, {"member": "Ru(10-15)", "rev-vdW-DF2": 0.32, "r²SCAN+rVV10": 0.37, "optB88-vdW": 0.37, "RPBE": 1.15}, {"member": "RuAl(100)", "rev-vdW-DF2": 1.47, "r²SCAN+rVV10": 1.64, "optB88-vdW": 1.45, "RPBE": 2.22}, {"member": "RuAl(110)", "rev-vdW-DF2": 0.65, "r²SCAN+rVV10": 0.68, "optB88-vdW": 0.69, "RPBE": 1.49}, {"member": "ScSi(010)", "rev-vdW-DF2": 1.4, "r²SCAN+rVV10": 1.59, "optB88-vdW": 1.33, "RPBE": 2.14}, {"member": "TaSi₂(10-12)", "note": "It moves an atom of the slab by 1.07 Å, so it doesn't simply lie on the face as that was cut.", "rev-vdW-DF2": 0.79, "r²SCAN+rVV10": 0.9, "optB88-vdW": 0.75, "RPBE": 1.71}, {"member": "TiN(100)", "rev-vdW-DF2": 1.8, "r²SCAN+rVV10": 1.94, "optB88-vdW": 1.79, "RPBE": 2.72}, {"member": "TiSi(210)", "rev-vdW-DF2": 0.58, "r²SCAN+rVV10": 0.73, "optB88-vdW": 0.6, "RPBE": 1.49}, {"member": "Ti₅Si₃(0001)", "note": "It has no spin in r²SCAN+rVV10, which would make the slab a stronger magnet. Its energy includes rev-vdW-DF2's change with spin less the clean slab's, of -0.02 eV. It had the program's warning on its electronic state: unconfirmed state.", "rev-vdW-DF2": -0.22, "r²SCAN+rVV10": -0.14, "optB88-vdW": -0.17, "RPBE": 0.75}, {"member": "W(110)", "rev-vdW-DF2": 0.07, "r²SCAN+rVV10": 0.03, "optB88-vdW": 0.16, "RPBE": 0.92}, {"member": "ZrSi₂(021)", "rev-vdW-DF2": 0.66, "r²SCAN+rVV10": 0.78, "optB88-vdW": 0.68, "RPBE": 1.5}, {"member": "hexagonal MoSi₂(10-11)", "rev-vdW-DF2": 0.84, "r²SCAN+rVV10": 0.91, "optB88-vdW": 0.86, "RPBE": 1.67}, {"member": "tetragonal MoSi₂(110)", "rev-vdW-DF2": 0.83, "r²SCAN+rVV10": 0.94, "optB88-vdW": 0.85, "RPBE": 1.68}, {"member": "tetragonal MoSi₂(112)", "note": "It moves distant atoms of the slab by up to 0.43 Å, so its energy may include a change of the face itself.", "rev-vdW-DF2": 1.18, "r²SCAN+rVV10": 1.33, "optB88-vdW": 1.18, "RPBE": 1.89}, {"member": "tetragonal WSi₂(112)", "note": "It moves distant atoms of the slab by up to 0.44 Å, so its energy may include a change of the face itself.", "rev-vdW-DF2": 1.11, "r²SCAN+rVV10": 1.22, "optB88-vdW": 1.11, "RPBE": 1.83}, {"member": "β-Mo₂N(001)", "rev-vdW-DF2": 0.49, "r²SCAN+rVV10": 0.59, "optB88-vdW": 0.5, "RPBE": 1.49}, {"member": "γ-TiAl(110)", "rev-vdW-DF2": 1.03, "r²SCAN+rVV10": 1.15, "optB88-vdW": 1.04, "RPBE": 1.88}, {"member": "δ-Ni₂Si(100)", "rev-vdW-DF2": 1.07, "r²SCAN+rVV10": 1.11, "optB88-vdW": 1.1, "RPBE": 1.87}, {"member": "ε-TaN(10-11)", "rev-vdW-DF2": -0.19, "r²SCAN+rVV10": -0.15, "optB88-vdW": -0.24, "RPBE": 0.61}, {"member": "η₂-CuAl(001)", "rev-vdW-DF2": 0.86, "r²SCAN+rVV10": 1.12, "optB88-vdW": 0.73, "RPBE": 1.58}, {"member": "θ-CuAl₂(001)", "rev-vdW-DF2": 0.32, "r²SCAN+rVV10": 0.28, "optB88-vdW": 0.25, "RPBE": 0.99}, {"member": "θ-CuAl₂(101)", "rev-vdW-DF2": 1.33, "r²SCAN+rVV10": 1.43, "optB88-vdW": 1.29, "RPBE": 2.05}], "agreement": {"margin": 0.05, "all methods but RPBE": {"on_each_member's_sign": {"agree": 59, "disagree": 0, "too_close_to_tell": 1}, "on_each_pair's_order": {"agree": 1552, "disagree": 41, "too_close_to_tell": 177}}, "all methods": {"on_each_member's_sign": {"agree": 57, "disagree": 2, "too_close_to_tell": 1}, "on_each_pair's_order": {"agree": 1485, "disagree": 92, "too_close_to_tell": 193}}, "r²SCAN+rVV10 against rev-vdW-DF2": {"on_each_member's_sign": {"agree": 59, "disagree": 0, "too_close_to_tell": 1}, "on_each_pair's_order": {"agree": 1589, "disagree": 12, "too_close_to_tell": 169}, "mean_difference": 0.082, "mean_absolute_difference_as_percent_of_the_mean_size": 11.7, "mean_absolute_difference_in_changes_between_members_as_percent_of_their_mean_size": 16.3}, "optB88-vdW against rev-vdW-DF2": {"on_each_member's_sign": {"agree": 60, "disagree": 0}, "on_each_pair's_order": {"agree": 1606, "disagree": 2, "too_close_to_tell": 162}, "mean_difference": 0.00517, "mean_absolute_difference_as_percent_of_the_mean_size": 4.7, "mean_absolute_difference_in_changes_between_members_as_percent_of_their_mean_size": 10.6}, "RPBE against rev-vdW-DF2": {"on_each_member's_sign": {"agree": 58, "disagree": 2}, "on_each_pair's_order": {"agree": 1535, "disagree": 45, "too_close_to_tell": 190}, "mean_difference": 0.806, "mean_absolute_difference_as_percent_of_the_mean_size": 96.9, "mean_absolute_difference_in_changes_between_members_as_percent_of_their_mean_size": 22.2}}}]}